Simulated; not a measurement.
{"formula": "La2SiTe", "space_group": "R-3m", "property": "electric field gradients and quadrupole couplings", "method": {"name": "r²SCAN+rVV10", "program": "dft", "known_error": "In our tests on 74 crystals, 83 quadrupole couplings of various elements lay typically 10% from the measured ones, and within 25% four times in five, though small ones can be far off."}, "notes": ["The gradients are for atoms at rest. Vzz is the tensor's principal value of largest size. A coupling is the size of eQVzz/h, for the isotope's tabulated quadrupole moment Q (Stone, IAEA, INDC(NDS)-0833, 2021).", "Spin–orbit coupling is left out, which can move the gradients at and beside Te. In our tests it moved some heavy elements' by next to nothing, and Bi's in Bi₂Se₃ by over half."], "caution": "Some of these results are doubtful; see the notes after them.", "structure": {"cell": {"a": 4.473, "c": 22.455}, "sites": [["La", "6c", 0, 0, 0.2587], ["Si", "3a", 0, 0, 0], ["Te", "3b", 0, 0, 0.5]], "relaxed_in": "r²SCAN+rVV10", "starting_structure": "a calculated one from the Alexandria database"}, "values": {"sites": {"La": {"Vzz_1e21_V_per_m2": 0.26, "asymmetry": 0.0, "Vzz_axis": "along c", "isotope": "139La", "quadrupole_coupling_size_MHz": 1.31, "highest_NQR_line_MHz": 0.282}, "Si": {"Vzz_1e21_V_per_m2": 0.32, "asymmetry": 0.0}, "Te": {"Vzz_1e21_V_per_m2": -1.11, "asymmetry": 0.0}}}, "ground_state": {"method": "r²SCAN+rVV10", "program": "dft", "energy_above_hull_meV_per_atom": 28, "magnetic_order": "none"}, "notes_on_the_results": {"notes": ["At La, a coarser mesh of k-points changes the gradient by 5%.", "At Si and Te, a coarser mesh of k-points may change the gradient by up to a quarter, or by 0.04 × 10²¹ V/m² where it is small.", "The remaining notes are on the crystal's structure and ground state.", "The ground state's bands, in r²SCAN+rVV10, touch or overlap only slightly, and that functional can close a real gap."]}, "run_times": {"this_property": ["r²SCAN+rVV10 single point with electric field gradients, 2 runs (4 atoms): 9 s (2,916 k-points) and 15 s (8,788 k-points) on 16 vCPUs (AMD EPYC)."]}}